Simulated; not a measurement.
{"material": "amorphous SiO₂/largely crystalline HfO₂ with an oxide layer of 50% Gd and 50% Ho", "family": "dipole layers between amorphous silica and largely crystalline hafnia", "design": {"dopant": "Ho", "codopant": "Gd", "share": 50}, "added_cations_1e14_per_cm2": {"Gd": 3.63, "Ho": 3.63}, "method": "Learned potentials made this structure. NEP89 quenched the two films, and PET-MAD relaxed them, and then, with every mass set to 25 u, melted the middle of the stack at 5000 K, held it at 3200 K for 4.5 ps, cooled it to 1400 K in 9 ps and then to 100 K, and relaxed it. r²SCAN in VASP at 420 eV (PAW, Γ point, dipole correction) then relaxed it for up to 12 steps, towards 0.12 eV/Å. Atoms tagged 0 stayed where the potentials put them, and those tagged 2 moved as one body. A threshold shift is the vacuum step of a blank, which is the same stack with a layer of HfO₂, less this stack's. The learned potential is poor for open 4f shells, so it melted Y in place of Gd, and only the DFT relaxation tells the two apart. There Gd is trivalent, with its 4f electrons held in the core, so their levels are left out of the gap. The learned potential is poor for open 4f shells, so it melted Y in place of Ho, and only the DFT relaxation tells the two apart. There Ho is trivalent, with its 4f electrons held in the core, so their levels are left out of the gap. Our DFT code has no PAW file of Eu, Gd or Yb with 4f in the core, so VASP calculated these cells. The undoped ones are our DFT code's.", "check_against_measurements": "This method missed its check: for six elements, differences between mean shifts were 0.32 V off, where 0.25 was allowed and predicting no change gives 0.44. That supports a large change's direction, and not its size. The other quantities are unchecked. Measured with Gd alone, in other stacks: about −0.35 V from a cap of unknown dose, though +0.11 V without the gate's silicon overlayer (Caraveo-Frescas et al., Applied Physics Letters, 2012). No measured shift was compared for Ho.", "limits": "There is no silicon channel, gate metal or fixed charge, and the layer was put at the interface by hand. The potentials have no explicit long-range electrostatics. PET-MAD's energies favour large dipoles more than r²SCAN's do, so it probably exaggerates differences between layers. The slab's free faces can set its gap. The melt's height is fixed by an assumed volume for each oxide, which the added thickness mostly repeats.", "note": "This is one small glass. Its step scatters from glass to glass by 0.6 to 1.2 V, depending on the layer, so only the mean of many is a prediction. A state's shares are of its weight inside VASP's PAW spheres, and another division would give other shares.", "caution": "Some of these results are doubtful; see the notes after them.", "zero_of_the_shifts": "The blank only adds HfO₂ to HfO₂, which should shift nothing, yet its vacuum step lies 0.26 ± 0.05 V from that of the stack with no layer, for an unknown cause. So the zero of these shifts is unsure by about that much, and those from the blank were mostly more negative than the measured ones.", "threshold_shift_of_all_cells_V": {"mean": -0.358, "standard_error": 0.07, "cells": 127, "mean_from_the_stack_with_no_layer": -0.099}, "r2SCAN": {"vacuum_step_hafnia_less_silica_eV": -0.831, "slab_gap_eV": 4.273, "highest_filled_state_shares": {"O": 0.94, "Si": 0.0, "Hf": 0.06, "Ho": 0.0, "Gd": 0.0}, "lowest_empty_state_shares": {"O": 0.13, "Si": 0.0, "Hf": 0.85, "Ho": 0.01, "Gd": 0.01}, "threshold_shift_V": -1.097, "largest_force_left_eV_per_angstrom": 0.195, "dopants": {"Gd": {"effective_coordination_number": 5.68, "oxygen_bond_angstrom": 2.299, "share_of_its_oxygens_on_Si": 0.55, "share_of_its_oxygens_on_Hf": 0.55}, "Ho": {"effective_coordination_number": 5.56, "oxygen_bond_angstrom": 2.269, "share_of_its_oxygens_on_Si": 0.32, "share_of_its_oxygens_on_Hf": 0.73}}, "Si_O_Si_bridges": 42, "oxygens_on_one_Si": 12, "O_O_bonds": 0}, "structure_from_the_learned_potentials": {"cell_angstrom": [10.5, 10.5, 29.0], "elements": "O O O O Si O O Si Si Si O O Si O O O O Si Si O O O O O Si Si O Si O O O O O Si Si Si O Si Si Si Si O O O O O O Si O O O O O O O O O O Si Si Si O O Si O O Si O O O Si O O O O O Hf O O Hf O O O O Hf O O O O O O O Hf O Hf O Hf O O Hf O O Hf Hf Hf Hf O Hf Hf O O Hf O O Hf O O O O O O Hf Hf O Hf O O O O O Hf Hf Hf O O Hf O Hf O O Hf O O O Ho Ho O O O Ho O O O O O O Ho Gd Gd Gd O Gd O O", "tags": "10110100000110001001000101100101011111111000110110010101111011101001000121111222212212211111221112221112111221121212212121112112121222221221122211111111111111111111", "positions_angstrom": [[0.182, 5.577, 10.498], [8.428, 9.501, 7.392], [1.092, 2.658, 9.662], [10.403, 4.559, 13.203], [6.46, 1.243, 5.915], [7.272, 6.36, 10.968], [7.334, 5.438, 5.632], [0.918, 10.482, 6.429], [5.293, 10.36, 8.16], [8.407, 6.592, 6.09], [3.147, 2.494, 5.998], [5.095, 4.727, 16.767], [7.059, 7.949, 11.19], [2.041, 4.934, 5.968], [6.105, 4.55, 7.882], [6.341, 0.931, 7.508], [4.865, 10.418, 9.73], [0.314, 2.493, 8.242], [7.405, 8.448, 8.087], [2.131, 10.198, 9.853], [0.814, 1.424, 7.152], [8.409, 8.034, 5.26], [5.873, 8.886, 7.698], [5.008, 5.119, 10.239], [0.693, 5.272, 6.836], [3.481, 0.296, 10.515], [5.764, 1.78, 12.055], [3.574, 0.929, 6.043], [9.287, 2.164, 8.635], [5.337, 2.685, 9.513], [3.861, 0.274, 7.519], [3.238, 1.894, 10.754], [2.281, 0.068, 5.531], [0.776, 9.517, 9.244], [8.286, 8.124, 14.038], [0.633, 5.318, 12.026], [5.22, 9.761, 14.049], [1.194, 6.593, 9.625], [9.032, 1.152, 9.926], [6.357, 5.076, 11.256], [1.876, 2.68, 11.059], [7.872, 6.982, 7.583], [10.147, 10.115, 5.481], [5.003, 0.852, 5.245], [5.504, 8.221, 11.711], [2.682, 6.568, 10.182], [0.218, 3.897, 7.501], [6.407, 2.268, 10.694], [1.244, 1.965, 12.39], [9.927, 5.966, 6.065], [1.153, 6.205, 8.064], [3.718, 10.229, 12.008], [7.592, 0.254, 5.255], [7.955, 8.417, 12.461], [3.555, 4.084, 8.009], [7.424, 1.158, 10.067], [1.337, 6.658, 12.598], [7.168, 3.715, 11.002], [10.482, 0.869, 12.654], [6.264, 4.364, 6.25], [4.555, 9.072, 12.772], [9.933, 10.356, 9.559], [0.518, 8.053, 9.823], [4.898, 4.13, 8.922], [9.505, 1.415, 11.463], [6.743, 2.852, 5.8], [3.355, 4.049, 6.383], [9.923, 1.126, 14.129], [0.94, 9.397, 7.633], [4.732, 4.597, 5.695], [8.635, 9.6, 5.782], [7.431, 8.582, 9.739], [4.62, 9.451, 21.939], [1.484, 9.65, 18.689], [0.576, 1.564, 16.941], [8.149, 2.654, 17.632], [2.402, 0.736, 16.462], [7.389, 0.705, 23.699], [2.091, 9.45, 21.733], [0.849, 2.452, 23.322], [7.389, 7.708, 23.711], [2.903, 5.987, 17.908], [7.389, 4.2, 23.705], [4.946, 4.206, 23.748], [5.998, 2.775, 16.918], [4.945, 7.7, 23.75], [4.624, 2.454, 21.934], [8.488, 9.827, 18.008], [6.126, 1.092, 19.417], [3.532, 4.257, 20.05], [3.393, 7.486, 20.009], [3.284, 4.907, 14.317], [6.094, 2.452, 23.328], [9.867, 9.451, 21.942], [3.259, 6.103, 15.93], [6.947, 6.411, 18.544], [4.319, 2.363, 19.529], [4.947, 0.704, 23.75], [7.34, 5.96, 21.75], [6.092, 9.451, 23.331], [9.914, 8.195, 14.241], [9.246, 5.268, 17.47], [7.67, 2.421, 19.616], [0.844, 5.952, 23.324], [10.257, 3.427, 17.508], [10.234, 8.766, 18.77], [8.633, 0.736, 20.145], [3.506, 7.702, 22.219], [6.088, 5.953, 23.331], [8.629, 4.181, 20.09], [0.683, 4.3, 15.983], [8.753, 7.704, 22.233], [0.843, 4.072, 18.986], [7.339, 9.453, 21.746], [1.861, 5.671, 19.586], [4.623, 5.954, 21.931], [10.201, 4.206, 23.752], [4.884, 7.181, 15.664], [2.142, 7.705, 23.697], [3.558, 0.594, 20.088], [9.869, 5.956, 21.938], [8.658, 6.006, 19.251], [3.437, 9.323, 19.134], [0.258, 6.856, 19.316], [3.509, 4.203, 22.216], [5.868, 0.943, 16.14], [8.601, 8.021, 20.015], [2.096, 2.454, 21.733], [10.109, 8.17, 16.947], [2.142, 4.199, 23.69], [1.399, 8.503, 13.762], [3.511, 0.702, 22.216], [8.757, 4.204, 22.231], [10.202, 0.704, 23.751], [9.872, 2.456, 21.938], [0.847, 9.45, 23.323], [5.948, 3.558, 19.038], [8.759, 0.703, 22.228], [2.142, 0.7, 23.687], [5.559, 8.992, 18.686], [7.222, 9.714, 19.547], [2.093, 5.958, 21.738], [10.2, 7.7, 23.755], [7.344, 2.458, 21.744], [5.034, 5.669, 18.838], [9.67, 10.233, 15.856], [3.627, 9.768, 17.133], [3.406, 8.016, 13.218], [2.046, 4.205, 11.722], [10.101, 6.339, 15.725], [3.057, 1.797, 14.916], [5.621, 5.288, 12.68], [7.96, 6.614, 14.588], [0.654, 9.904, 12.502], [3.937, 2.178, 17.64], [6.299, 3.246, 15.0], [5.165, 1.519, 14.066], [3.528, 6.07, 12.057], [1.597, 3.406, 14.236], [5.709, 9.259, 16.301], [7.744, 9.231, 15.087], [6.116, 5.397, 14.842], [1.671, 7.097, 15.329], [1.425, 9.914, 15.28]]}, "structure_after_r2SCAN": {"cell_angstrom": [10.5, 10.5, 29.0], "elements": "O O O O Si O O Si Si Si O O Si O O O O Si Si O O O O O Si Si O Si O O O O O Si Si Si O Si Si Si Si O O O O O O Si O O O O O O O O O O Si Si Si O O Si O O Si O O O Si O O O O O Hf O O Hf O O O O Hf O O O O O O O Hf O Hf O Hf O O Hf O O Hf Hf Hf Hf O Hf Hf O O Hf O O Hf O O O O O O Hf Hf O Hf O O O O O Hf Hf Hf O O Hf O Hf O O Hf O O O Ho Ho O O O Ho O O O O O O Ho Gd Gd Gd O Gd O O", "tags": "10110100000110001001000101100101011111111000110110010101111011101001000121111222212212211111221112221112111221121212212121112112121222221221122211111111111111111111", "positions_angstrom": [[0.202, 5.542, 10.507], [8.428, 9.501, 7.392], [1.123, 2.632, 9.635], [10.471, 4.631, 13.284], [6.46, 1.243, 5.915], [7.365, 6.302, 10.836], [7.334, 5.438, 5.632], [0.918, 10.482, 6.429], [5.293, 10.36, 8.16], [8.407, 6.592, 6.09], [3.147, 2.494, 5.998], [5.182, 4.527, 16.635], [7.129, 7.878, 11.122], [2.041, 4.934, 5.968], [6.105, 4.55, 7.882], [6.341, 0.931, 7.508], [4.882, 10.414, 9.725], [0.314, 2.493, 8.242], [7.405, 8.448, 8.087], [2.156, 10.202, 9.837], [0.814, 1.424, 7.152], [8.409, 8.034, 5.26], [5.873, 8.886, 7.698], [5.066, 5.097, 10.233], [0.693, 5.272, 6.836], [3.503, 0.274, 10.518], [5.793, 1.736, 11.974], [3.574, 0.929, 6.043], [9.287, 2.164, 8.635], [5.311, 2.662, 9.476], [3.861, 0.274, 7.519], [3.256, 1.866, 10.796], [2.281, 0.068, 5.531], [0.806, 9.494, 9.247], [8.425, 8.03, 13.927], [0.684, 5.296, 12.033], [5.383, 9.648, 13.93], [1.226, 6.546, 9.631], [9.024, 1.101, 9.886], [6.47, 5.02, 11.179], [1.874, 2.635, 11.038], [7.872, 6.982, 7.583], [10.147, 10.115, 5.481], [5.003, 0.852, 5.245], [5.565, 8.124, 11.619], [2.73, 6.435, 10.13], [0.218, 3.897, 7.501], [6.423, 2.217, 10.61], [1.187, 1.91, 12.326], [9.927, 5.966, 6.065], [1.153, 6.205, 8.064], [3.768, 10.153, 11.984], [7.592, 0.254, 5.255], [8.045, 8.33, 12.371], [3.555, 4.084, 8.009], [7.414, 1.089, 9.98], [1.434, 6.632, 12.522], [7.234, 3.646, 10.876], [10.474, 0.766, 12.588], [6.264, 4.364, 6.25], [4.644, 8.982, 12.691], [9.958, 10.328, 9.534], [0.605, 8.03, 9.844], [4.898, 4.13, 8.922], [9.453, 1.334, 11.44], [6.743, 2.852, 5.8], [3.355, 4.049, 6.383], [9.924, 0.971, 14.071], [0.94, 9.397, 7.633], [4.732, 4.597, 5.695], [8.635, 9.6, 5.782], [7.479, 8.585, 9.715], [4.694, 9.206, 21.691], [1.543, 9.421, 18.466], [0.705, 1.438, 16.766], [8.232, 2.447, 17.432], [2.538, 0.596, 16.357], [7.463, 0.459, 23.45], [2.165, 9.204, 21.484], [0.923, 2.206, 23.073], [7.462, 7.462, 23.462], [3.016, 5.78, 17.72], [7.462, 3.954, 23.457], [5.019, 3.96, 23.499], [6.12, 2.598, 16.76], [5.019, 7.454, 23.502], [4.698, 2.208, 21.686], [8.53, 9.585, 17.804], [6.212, 0.858, 19.214], [3.612, 4.022, 19.827], [3.447, 7.246, 19.792], [3.403, 4.77, 14.18], [6.168, 2.206, 23.079], [9.941, 9.205, 21.694], [3.357, 5.976, 15.774], [7.032, 6.162, 18.299], [4.405, 2.129, 19.336], [5.02, 0.458, 23.502], [7.414, 5.714, 21.501], [6.166, 9.206, 23.082], [10.047, 8.104, 14.107], [9.319, 5.058, 17.215], [7.753, 2.18, 19.404], [0.917, 5.706, 23.075], [10.359, 3.268, 17.335], [10.302, 8.52, 18.562], [8.708, 0.494, 19.918], [3.579, 7.456, 21.97], [6.162, 5.707, 23.082], [8.717, 3.943, 19.845], [0.875, 4.184, 15.907], [8.826, 7.458, 21.984], [0.928, 3.883, 18.811], [7.412, 9.208, 21.497], [1.953, 5.487, 19.375], [4.696, 5.708, 21.682], [10.275, 3.96, 23.504], [4.998, 7.021, 15.531], [2.216, 7.459, 23.448], [3.621, 0.368, 19.855], [9.942, 5.71, 21.689], [8.735, 5.769, 19.009], [3.49, 9.098, 18.934], [0.33, 6.619, 19.081], [3.582, 3.957, 21.967], [5.95, 0.786, 16.021], [8.666, 7.774, 19.784], [2.169, 2.209, 21.484], [10.179, 7.946, 16.754], [2.216, 3.953, 23.442], [1.497, 8.44, 13.66], [3.584, 0.456, 21.968], [8.83, 3.958, 21.982], [10.276, 0.458, 23.502], [9.945, 2.21, 21.69], [0.921, 9.204, 23.074], [6.034, 3.32, 18.859], [8.833, 0.457, 21.979], [2.216, 0.454, 23.438], [5.613, 8.759, 18.558], [7.294, 9.475, 19.357], [2.166, 5.713, 21.489], [10.273, 7.454, 23.506], [7.418, 2.212, 21.496], [5.127, 5.42, 18.657], [9.784, 10.075, 15.758], [3.733, 9.606, 16.977], [3.5, 7.942, 13.162], [2.038, 4.143, 11.722], [10.238, 6.144, 15.486], [3.19, 1.607, 14.777], [5.79, 5.227, 12.622], [8.116, 6.522, 14.471], [0.713, 9.838, 12.399], [3.972, 1.976, 17.464], [6.418, 3.068, 14.864], [5.276, 1.372, 13.97], [3.639, 5.98, 12.024], [1.757, 3.256, 14.174], [5.885, 9.081, 16.203], [7.888, 9.144, 14.958], [6.3, 5.261, 14.775], [1.788, 6.977, 15.186], [1.523, 9.793, 15.172]]}, "notes_on_the_results": {"known_limit": "Where our DFT code holds a lanthanide's 4f shell in the core, it uses pslibrary's PAW files with an added f projector. That projector was set by agreement with VASP, so a repeat in VASP isn't wholly independent. "}, "run_times": ["melt and quench of 2 cells with the learned potential PET-MAD, 64 runs (164 atoms): 2,110 to 5,670 s each on 4 vCPUs (AMD EPYC, Intel Xeon).", "r²SCAN relaxation in VASP, 128 runs (164 atoms): 1,532 to 10,243 s each on 16 vCPUs (AMD EPYC, Intel Xeon).", "HSE06 single point in VASP, 4 runs (164 atoms): 1,679 to 2,540 s each on 16 vCPUs (AMD EPYC, Intel Xeon)."]}